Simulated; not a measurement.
{"formula": "LiTaO3", "space_group": "P2_13", "property": "elastic stiffness", "method": {"name": "r²SCAN, from the stresses under strains of about 1% with the atoms relaxed, at 0 K", "program": "dft", "known_error": "In our tests of r²SCAN on semiconductors and insulators without moments, the bulk modulus was typically 6% from the measured one (167 crystals), and the shear modulus 4%, mostly too high (57)."}, "notes": ["The constants are the independent ones, in Voigt's notation.", "The first three moduli are a polycrystal's, as Hill's means of Reuss's and Voigt's bounds, and they give the sound speeds and the Debye temperature. The hydrostatic bulk modulus is a single crystal's, in the limit of zero pressure. The minimum conductivity is Cahill's estimate of what vibrations alone would carry in the same solid fully disordered, at high temperature, and isn't the crystal's.", "An elastically stable crystal can still have unstable vibrations.", "The values leave out spin–orbit coupling.", "The remaining notes are on the crystal's structure and ground state.", "In a wide-gap oxide of Ti, V, Nb, Ta, Mo or W, the gap in r²SCAN is typically 0 to 15% below the measured edge of absorption, by our tests."], "structure": {"cell": {"a": 5.975}, "sites": [["Li", "4a", 0.3757, 0.3757, 0.3757], ["Ta", "4a", 0.084, 0.084, 0.084], ["O", "12b", 0.0061, 0.2781, 0.3512]], "relaxed_in": "r²SCAN", "starting_structure": "a calculated one from the Alexandria database"}, "values": {"bulk_modulus_GPa": 129, "shear_modulus_GPa": 61.8, "young_modulus_GPa": 160, "poisson_ratio": 0.29, "elastically_stable": true, "elastic_constants_GPa": {"C11": 205, "C12": 91.1, "C44": 65.4}, "density_g_per_cm3": 7.34, "hydrostatic_bulk_modulus_GPa": 129, "bulk_modulus_bounds_GPa": [129, 129], "shear_modulus_bounds_GPa": [61.7, 62.0], "universal_anisotropy_index": 0.02, "bulk_over_shear_modulus": 2.09, "young_moduli_along_x_y_z_GPa": [149, 149, 149], "linear_compressibilities_along_x_y_z_per_TPa": [2.58, 2.58, 2.58], "longitudinal_sound_speed_km_per_s": 5.37, "transverse_sound_speed_km_per_s": 2.9, "mean_sound_speed_km_per_s": 3.24, "debye_temperature_K": 438, "minimum_lattice_thermal_conductivity_W_per_m_K": 1.3}, "measured": ["Measured on LiTaO3 (trigonal, R3c): Debye temperature 527.6 K (298 K, from elastic constants, Hill average of single-crystal elastic constants).", "Measured on LiTaO3 (R3c): Debye temperature 504 K (single crystal, from elastic constants, tantalum-rich crystal, from measured elastic constants).", "Measured on LiTaO3 (R3c): Debye temperature 452 K (single crystal, diffraction).", "Measured on LiTaO3 (trigonal, R3c): Poisson's ratio 0.207 (298 K, Hill average of measured adiabatic single-crystal elastic constants).", "Measured on LiTaO3 (trigonal, R3c): Poisson's ratio 0.207 (298 K, Hill average of single-crystal elastic constants).", "Measured on LiTaO3 (R3c): Young's modulus 200 GPa (approximate value).", "Measured on LiTaO3 (trigonal, R3c): bulk modulus 126.36 GPa (298 K, Hill average of measured adiabatic single-crystal elastic constants).", "Measured on LiTaO3 (R3c): bulk modulus 124.6 GPa (single crystal, 298 K, constant E, Reuss value from measured single-crystal elastic constants).", "Measured on LiTaO3 (trigonal, R3c): density 7.45 g/cm³ (single crystal, 298 K).", "Measured on LiTaO3 (3m, R3c): density 7.45 g/cm³ (single crystal).", "Measured on LiTaO3 (R3c): longitudinal speed of sound 6.19 km/s (acoustic velocity for backward Brillouin scattering).", "Measured on LiTaO3 (R3c): longitudinal speed of sound 6.19 km/s.", "Measured on LiTaO3 (trigonal, R3c): shear modulus 92.02 GPa (298 K, Hill average of single-crystal elastic constants).", "Measured on LiTaO3 (trigonal, R3c): shear modulus 92.02 GPa (298 K, Hill average of measured adiabatic single-crystal elastic constants).", "Measured on LiTaO3 (trigonal, R3c): transverse speed of sound 3.514 km/s (298 K, Hill average of single-crystal elastic constants).", "Measured on LiTaO3 (R3c): transverse speed of sound 3.6 km/s.", "Measured on LiTaO3 (trigonal, R3c): transverse speed of sound 3.514 km/s (298 K, Hill average of measured adiabatic single-crystal elastic constants)."], "ground_state": {"method": "r²SCAN", "program": "dft", "energy_above_hull_meV_per_atom": 48, "magnetic_order": "none"}, "notes_on_the_results": {"notes": ["The remaining notes are on the crystal's structure and ground state.", "The crystal lies 48 meV per atom above another structure of this formula, a measured one (COD 2101846) in space group R3c."]}, "run_times": {"this_property": ["r²SCAN relaxation in a fixed cell for the elastic constants, 3 runs (20 atoms, 5×5×5 k-mesh): from 6 s (1 step) to 24 s (7 steps) on 16 vCPUs (AMD EPYC), summing to 51 s."]}}